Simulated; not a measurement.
{"fragment": "Cu(cyclo[CH2CH2CHCHCH2CHCHCH])", "formula": "CuC8H11", "face": "Cu(111)", "about": "Part of a network of reactions for the thermal atomic layer deposition of Cu on itself. The slab was cut from the crystal at rev-vdW-DF2's lattice (a = 3.608 Å), and is 6.2 Å thick, with its lowest 50% of atoms held. In rev-vdW-DF2's tests of this slab with Cl, CO and an adatom, a finer k-mesh than the energies' moved an energy of adsorption by up to 0.02 eV (1.4%), a wider cell (where the site was the same) by 0.03 eV (2.2%), and more held layers by 0.04 eV (3.0%), where the percentages are of those energies' mean size.", "method": "Plane-wave PAW DFT. rev-vdW-DF2 made the structures and vibrations, from starts that learned potentials proposed, and r²SCAN+rVV10, optB88-vdW and RPBE are single points on those structures. optB88-vdW is close kin to rev-vdW-DF2, so their agreement shows little, and RPBE has no dispersion, so it binds large fragments too weakly. A star marks what is adsorbed. Each fragment is alone in its cell on a clean face, where a film that grows is crowded and rough. Energies are electronic, with no zero-point energy unless they say so. The slab is Cu64, with its lowest 32 atoms held, in a cell of 0.90 nm² by 25 Å, with a dipole correction. Its k-mesh is 2×2 shifted for structures and 4×4 shifted for energies, which are extrapolated from a Gaussian smearing of 0.2 eV. Each energy had a search for lower electronic states. rev-vdW-DF2's also tested for a magnet, and the other methods have spin only where it found one. Free molecules and solids were relaxed in rev-vdW-DF2 too, in cells and meshes of their own, and each method has one cutoff for them and the slab. Atoms count as bonded within 1.22 times the sum of their covalent radii plus 0.1 Å, and hollows of different stacking aren't told apart. Wavenumbers are with the slab held still, so by the reduced mass the stretch of a bond to one of its atoms is too low, by up to about half where that atom is much the lighter.", "search": "The learned potential PET-MAD relaxed 112 starts, which were made by docking it at random sites. It then tried 96 changes to the lowest. Another learned potential relaxed 144 more starts. DFT relaxed 5 of the proposed structures.", "known_errors": ["Against 9 binding energies of H, O and small molecules on Ru, Rh and Ir, derived from measurements, the mean absolute error was 0.33 eV (29% of the mean size) in rev-vdW-DF2, 0.49 (43%) in r²SCAN+rVV10, 0.33 (29%) in optB88-vdW and 0.29 (25%) in RPBE. In rev-vdW-DF2, all of them were too strong. RPBE's error is mostly that of NH₃ and two alkanes, which it binds too weakly or not at all. In rev-vdW-DF2, 7 differences between them of over 0.2 eV (0.61 on average) were 25% off, and 100% had the right sign. So rev-vdW-DF2 missed our pass mark (0.2 eV and 25%, with differences under 50% off and 85% right in sign). Trends between faces are barely tested. No measured case had a halogen, a precursor or a large ligand, or was on Mo or a compound.", "In all 26 whole reactions that were checked against tabulated enthalpies (of metal halides, carbonyls and RuO₄), all four methods put the way from the gaseous precursor to the film too far uphill, by a mean 1.6 to 1.9 eV a molecule (47% to 57% of the mean size). Their spread doesn't show this error, and how it's shared among the steps is unknown.", "A random 75 early fragments were searched again, about three times as hard and from another seed. In rev-vdW-DF2 that found a state over 0.1 eV lower (3% of a mean formation energy) in 6 of them, by at most 0.8 eV. The larger ones among them had had about 50 to 65 starts on PET-MAD, where later ones have 112."], "first_starts_that_became_something_else_on_PET-MAD": {"Cu([CH]1[CH2][CH][CH]2[CH2][CH2][CH][CH]12)*": 1}, "formation_energy_eV": {"reaction": "Cu(solid) + 8 CH4(g) → Cu(cyclo[CH2CH2CHCHCH2CHCHCH])* + 10.5 H2(g)", "rev-vdW-DF2": 8.5, "r²SCAN+rVV10": 9.37, "optB88-vdW": 8.34, "RPBE": 10.63, "range": "2.29 eV, 25% of their mean size (1.03 eV without RPBE)", "signs": "agree"}, "in_rev-vdW-DF2": {"bonded": "Cu to 3 Cu", "bonds_to_the_slab_Å": {"Cu1–Cu(s)": [2.43, 2.43, 2.44]}, "own_bonds_Å": {"Cu1–C2": 2.18, "C2–C4": 1.38, "C4–C6": 1.51, "Cu1–C9": 2.35, "C6–C9": 1.51, "Cu1–C11": 2.26, "C9–C11": 1.36, "C11–C13": 1.51, "C13–C16": 1.54, "Cu1–C19": 2.1, "C2–C19": 1.44, "C16–C19": 1.52}, "bader_charge_e": 0.16, "bader_charges_e": {"Cu1": 0.29, "C2": -0.09, "C4": -0.08, "C6": 0.06, "C9": -0.09, "C11": -0.09, "C13": 0.05, "C16": 0.06, "C19": -0.14}, "work_function_eV": {"clean": 5.02, "with_it": 3.95}, "d_band_centre_of_the_bonded_atoms_when_clean_eV": -2.44, "largest_move_of_a_slab_atom_Å": 0.05, "wavenumbers_cm-1": "32 39 45 62 80 91 132 171 181 206 249 288 296 348 444 493 519 659 676 690 744 774 797 840 865 889 937 943 957 967 1022 1052 1124 1147 1173 1206 1218 1238 1260 1288 1327 1345 1365 1394 1417 1421 1454 1491 1568 2897 2935 2948 2959 2979 2981 3001 3015 3039 3043 3080", "poses_and_their_eV_above_it_on_the_structures_mesh": [["Cu to 3 Cu", 0.0], ["Cu to 4 Cu; C to 1 Cu", 0.05]], "structure_Å": "Cu1 0.00 0.00 1.90; C2 -1.52 0.57 3.36; H3 -2.38 1.00 2.84; C4 -0.66 1.47 3.97; H5 -0.91 2.54 3.89; C6 0.64 1.10 4.65; H7 0.49 0.43 5.50; H8 1.12 2.01 5.04; C9 1.55 0.48 3.61; H10 2.22 1.17 3.08; C11 1.60 -0.84 3.26; H12 2.37 -1.12 2.53; C13 0.86 -2.00 3.88; H14 1.40 -2.36 4.78; H15 0.89 -2.83 3.16; C16 -0.62 -1.72 4.24; H17 -1.13 -2.69 4.32; H18 -0.69 -1.26 5.24; C19 -1.37 -0.85 3.24; H20 -2.22 -1.34 2.76; Cu(s) 1.29 0.69 -0.03; Cu(s) -0.03 -1.56 0.02; Cu(s) -1.32 0.67 -0.02"}, "run_times": ["a search for a fragment's poses with the learned potential PET-MAD (84 atoms): 1,203 s on 16 vCPUs (Intel Xeon).", "relaxations with a learned potential, and not DFT (84 atoms): 27 s on one shared H100.", "rev-vdW-DF2 relaxation of a slab, 6 runs (64 to 84 atoms): 33 to 830 s each on 16 vCPUs (AMD EPYC, Intel Xeon).", "rev-vdW-DF2 single point on a slab, with a search for lower electronic states, 4 runs (64 to 84 atoms): 22 to 518 s each on 16 vCPUs (AMD EPYC).", "r²SCAN+rVV10 single point on a slab, with a search for lower electronic states, 2 runs (64 to 84 atoms): 210 to 377 s each on 16 vCPUs (AMD EPYC, Intel Xeon).", "optB88-vdW single point on a slab, with a search for lower electronic states, 2 runs (64 to 84 atoms): 73 to 215 s each on 16 vCPUs (Intel Xeon).", "RPBE single point on a slab, with a search for lower electronic states, 2 runs (64 to 84 atoms): 50 to 66 s each on 16 vCPUs (AMD EPYC).", "rev-vdW-DF2 force constants of an adsorbate by finite differences in the DFT code, 4 runs (84 atoms): 440 to 854 s each on 16 vCPUs (AMD EPYC, Intel Xeon)."]}